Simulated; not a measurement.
{"material": "monolayer PdS₂ on Pt(111)", "family": "contacts to monolayer semiconductors", "design": {"channel": "PdS2", "contact": "Pt", "face": null}, "system": "monolayer PdS₂ on Pt(111)", "channel": "PdS₂", "contact": "Pt", "contact_structure": "fcc", "contact_face": "(111)", "method": "One unstrained sheet on a slab of the contact, relaxed in r²SCAN+rVV10 by our DFT code, with 0.1 eV of Gaussian smearing, from a structure that the learned potential PET-MAD had chosen and relaxed. The free sheet's HSE06 band edges, with spin–orbit shifts from r²SCAN in VASP, are placed by the electrostatic potential at the sheet's innermost atoms. The values are the cells' weighted mean.", "check_against_measurements": {"summary": "Against published spectra of 18 monolayers on clean conductors (such as those of Bruix et al.), hole barriers were 0.20 eV off (root mean square, and 0.64 at worst), and the change from one channel to another 0.13 eV off, while three monolayer transistors' electron barriers (Xing et al. and Liu et al.) were 0.16 to 0.63 eV under the calculated ones. The change from one contact to another is much less sure: in those spectra it was 0.23 eV off, no better than predicting no change (0.20), and in devices, mostly of thicker flakes that were calculated as one sheet, it was 0.34 eV off against 0.42, a gain that rests on one laboratory's series, with only 5 of 14 large calculated changes measured at half their size or more. One more measured contact gave no result, as its relaxation didn't settle. A later comparison, with one spectrum each of MoSSe, WSSe, PtTe₂, phosphorene, arsenene and PbI₂ (such as that of Sakano et al.), was worse: their hole barriers were 0.38 eV off (0.73 for phosphorene), and a change of channel 0.41 eV, against 0.73 for predicting none. Beyond those, only the dichalcogenides of Mo and W, PtSe₂, InSe and GaSe were compared. The other properties, the metallic compounds and most of the other contacts weren't.", "properties": {"electron barrier": {"bar": "missed, with an error of 0.23 eV in a change of contact in spectra, against 0.20 for predicting no change, though it met the bar in devices and, over all the spectra, for a change of channel", "least_change_taken_as_resolved": "0.45 eV"}, "hole barrier": {"bar": "missed, with an error of 0.23 eV in a change of contact in spectra, against 0.20 for predicting no change, though it met the bar in devices and, over all the spectra, for a change of channel", "least_change_taken_as_resolved": "0.45 eV"}}, "failed": {"a barrier's change between two contacts, against spectra": "an error in a change of 0.23 eV, against a bar of 0.40 and 0.20 for predicting no change, though it beat that against devices"}}, "limits": "This is an ideal, clean and static contact to an undoped sheet, unlike a metal that is evaporated straight onto one. The free sheet's edges are moved rigidly, which leaves out the contact's screening of the gap and the mixing of their states. Barriers read from transistors can be far lower. Only pure Fe, Co and Ni have spin, and no charge density wave is looked for, though a contact's free top layer can relax into one. The sheet can shift one thin slab's work function by up to about 0.3 eV.", "caution": "Some of these results are doubtful; see the notes after them.", "definitions": "The electron barrier is the sheet's conduction edge less the Fermi level, and the hole barrier the Fermi level less its valence edge. The spacing is between the two facing planes of atoms. The work of separation parts the two without letting either relax.", "free_sheet": {"structure": "pentagonal", "lattice_A": [5.407, 5.526], "ionisation_energy_eV": 6.224, "electron_affinity_eV": 3.987}, "values": {"electron_barrier_eV": 0.825, "hole_barrier_eV": 1.412, "work_function_of_slab_underside_eV": 5.836, "vacuum_level_change_on_adding_sheet_eV": -0.801, "rigid_work_of_separation_J_per_m2": 1.672, "spacing_between_outer_planes_A": 2.165}, "cells": [{"contact_thickness": "4 planes", "contact_strains": [0.0302, -0.0338], "area_A2": 119.52, "weight": 0.5, "values": {"electron_barrier_eV": 0.841, "hole_barrier_eV": 1.396, "work_function_of_slab_underside_eV": 5.86, "vacuum_level_change_on_adding_sheet_eV": -0.831, "rigid_work_of_separation_J_per_m2": 1.611, "spacing_between_outer_planes_A": 2.179}, "largest_force_eV_per_A": 0.014, "structure_from_learned_potential": {"cell_A": [[0.0, 5.526, 0.0], [-21.628, 0.0, 0.0], [0.0, 0.0, 24.618]], "symbols": ["S", "S", "Pd", "Pd", "S", "S", "S", "S", "Pd", "Pd", "S", "S", "S", "S", "Pd", "Pd", "S", "S", "S", "S", "Pd", "Pd", "S", "S", "Pt", "Pt", "Pt", "Pt", "Pt", "Pt", "Pt", "Pt", "Pt", "Pt", "Pt", "Pt", "Pt", "Pt", "Pt", "Pt", "Pt", "Pt", "Pt", "Pt", "Pt", "Pt", "Pt", "Pt", "Pt", "Pt", "Pt", "Pt", "Pt", "Pt", "Pt", "Pt", "Pt", "Pt", "Pt", "Pt", "Pt", "Pt", "Pt", "Pt", "Pt", "Pt", "Pt", "Pt", "Pt", "Pt", "Pt", "Pt", "Pt", "Pt", "Pt", "Pt", "Pt", "Pt", "Pt", "Pt", "Pt", "Pt", "Pt", "Pt", "Pt", "Pt", "Pt", "Pt", "Pt", "Pt", "Pt", "Pt", "Pt", "Pt", "Pt", "Pt"], "positions_A": [[-25.424, 1.923, 17.445], [-23.796, 4.759, 17.345], [-23.308, 2.61, 16.714], [-20.429, 5.358, 16.518], [-22.716, 6.01, 15.972], [-21.162, 3.195, 16.136], [-19.887, 1.948, 17.253], [-18.288, 4.7, 17.233], [-17.737, 2.582, 16.517], [-14.909, 5.262, 16.73], [-17.011, 5.96, 16.169], [-15.458, 3.121, 15.74], [-14.409, 1.836, 17.618], [-12.843, 4.609, 17.449], [-12.345, 2.492, 16.752], [-9.628, 5.255, 16.72], [-11.754, 5.89, 16.174], [-10.182, 3.051, 16.02], [-9.172, 1.89, 17.534], [-7.539, 4.704, 17.492], [-7.051, 2.568, 16.805], [-4.308, 5.321, 16.652], [-6.504, 5.97, 16.148], [-4.919, 3.122, 16.124], [-0.024, -0.018, 13.886], [-21.586, 2.762, 13.926], [-2.435, 1.141, 14.012], [-2.418, 3.903, 13.864], [-4.766, 2.446, 13.945], [-7.239, 0.796, 13.988], [-4.781, 5.209, 13.844], [-7.239, 3.578, 13.878], [-9.605, 2.136, 13.962], [-12.104, 0.455, 13.937], [-9.601, 4.913, 13.865], [-12.09, 3.242, 13.888], [-14.461, 1.78, 13.981], [-16.918, 0.233, 13.914], [-14.448, 4.575, 13.929], [-16.902, 3.031, 13.861], [-19.246, 1.514, 13.872], [-19.252, 4.292, 13.874], [-20.827, 4.196, 11.593], [-20.827, 1.433, 11.593], [-1.602, 5.424, 11.593], [-1.602, 2.661, 11.593], [-4.005, 1.126, 11.593], [-6.408, 5.117, 11.593], [-4.005, 3.889, 11.593], [-6.408, 2.354, 11.593], [-8.811, 0.819, 11.593], [-11.214, 4.81, 11.593], [-8.811, 3.582, 11.593], [-11.214, 2.047, 11.593], [-13.618, 0.512, 11.593], [-16.021, 4.503, 11.593], [-13.618, 3.275, 11.593], [-16.021, 1.74, 11.593], [-18.424, 0.205, 11.593], [-18.424, 2.968, 11.593], [-20.026, 2.865, 9.312], [-20.026, 0.102, 9.312], [-0.801, 4.093, 9.312], [-0.801, 1.33, 9.312], [-3.204, 5.321, 9.312], [-5.607, 3.786, 9.312], [-3.204, 2.558, 9.312], [-5.607, 1.023, 9.312], [-8.01, 5.014, 9.312], [-10.414, 3.479, 9.312], [-8.01, 2.251, 9.312], [-10.414, 0.716, 9.312], [-12.817, 4.707, 9.312], [-15.22, 3.172, 9.312], [-12.817, 1.944, 9.312], [-15.22, 0.409, 9.312], [-17.623, 4.4, 9.312], [-17.623, 1.637, 9.312], [-19.225, 1.535, 7.0], [-19.225, 4.298, 7.0], [0.0, 2.763, 7.0], [0.0, 0.0, 7.0], [-2.403, 3.991, 7.0], [-4.806, 2.456, 7.0], [-2.403, 1.228, 7.0], [-4.806, 5.219, 7.0], [-7.209, 3.684, 7.0], [-9.612, 2.149, 7.0], [-7.209, 0.921, 7.0], [-9.612, 4.912, 7.0], [-12.016, 3.377, 7.0], [-14.419, 1.842, 7.0], [-12.016, 0.614, 7.0], [-14.419, 4.605, 7.0], [-16.822, 3.07, 7.0], [-16.822, 0.307, 7.0]]}, "structure_after_dft": {"cell_A": [[0.0, 5.526, 0.0], [-21.628, 0.0, 0.0], [0.0, 0.0, 24.618]], "symbols": ["S", "S", "Pd", "Pd", "S", "S", "S", "S", "Pd", "Pd", "S", "S", "S", "S", "Pd", "Pd", "S", "S", "S", "S", "Pd", "Pd", "S", "S", "Pt", "Pt", "Pt", "Pt", "Pt", "Pt", "Pt", "Pt", "Pt", "Pt", "Pt", "Pt", "Pt", "Pt", "Pt", "Pt", "Pt", "Pt", "Pt", "Pt", "Pt", "Pt", "Pt", "Pt", "Pt", "Pt", "Pt", "Pt", "Pt", "Pt", "Pt", "Pt", "Pt", "Pt", "Pt", "Pt", "Pt", "Pt", "Pt", "Pt", "Pt", "Pt", "Pt", "Pt", "Pt", "Pt", "Pt", "Pt", "Pt", "Pt", "Pt", "Pt", "Pt", "Pt", "Pt", "Pt", "Pt", "Pt", "Pt", "Pt", "Pt", "Pt", "Pt", "Pt", "Pt", "Pt", "Pt", "Pt", "Pt", "Pt", "Pt", "Pt"], "positions_A": [[-25.448, 1.89, 17.477], [-23.852, 4.71, 17.473], [-23.331, 2.574, 16.754], [-20.457, 5.353, 16.53], [-22.76, 5.96, 15.998], [-21.209, 3.185, 16.179], [-19.914, 1.949, 17.26], [-18.289, 4.708, 17.202], [-17.762, 2.58, 16.499], [-14.899, 5.259, 16.696], [-17.005, 5.97, 16.166], [-15.451, 3.122, 15.682], [-14.37, 1.793, 17.668], [-12.842, 4.585, 17.437], [-12.345, 2.477, 16.724], [-9.617, 5.236, 16.717], [-11.754, 5.87, 16.172], [-10.169, 3.022, 16.029], [-9.174, 1.861, 17.548], [-7.544, 4.672, 17.54], [-7.057, 2.546, 16.817], [-4.322, 5.298, 16.667], [-6.523, 5.943, 16.154], [-4.928, 3.098, 16.148], [0.032, 0.085, 13.864], [-21.555, 2.849, 13.937], [-2.374, 1.237, 13.956], [-2.361, 4.003, 13.829], [-4.736, 2.533, 13.952], [-7.172, 0.854, 13.967], [-4.703, 5.291, 13.814], [-7.198, 3.644, 13.836], [-9.577, 2.18, 13.954], [-12.041, 0.49, 13.928], [-9.549, 4.958, 13.823], [-12.056, 3.28, 13.861], [-14.436, 1.814, 13.923], [-16.881, 0.305, 13.902], [-14.421, 4.621, 13.894], [-16.886, 3.099, 13.847], [-19.229, 1.575, 13.845], [-19.23, 4.352, 13.835], [-20.827, 4.196, 11.578], [-20.827, 1.433, 11.578], [-1.602, 5.424, 11.578], [-1.602, 2.661, 11.578], [-4.005, 1.126, 11.578], [-6.408, 5.117, 11.578], [-4.005, 3.889, 11.578], [-6.408, 2.354, 11.578], [-8.811, 0.819, 11.578], [-11.214, 4.81, 11.578], [-8.811, 3.582, 11.578], [-11.214, 2.047, 11.578], [-13.618, 0.512, 11.578], [-16.021, 4.503, 11.578], [-13.618, 3.275, 11.578], [-16.021, 1.74, 11.578], [-18.424, 0.205, 11.578], [-18.424, 2.968, 11.578], [-20.026, 2.865, 9.315], [-20.026, 0.102, 9.315], [-0.801, 4.093, 9.315], [-0.801, 1.33, 9.315], [-3.204, 5.321, 9.315], [-5.607, 3.786, 9.315], [-3.204, 2.558, 9.315], [-5.607, 1.023, 9.315], [-8.01, 5.014, 9.315], [-10.414, 3.479, 9.315], [-8.01, 2.251, 9.315], [-10.414, 0.716, 9.315], [-12.817, 4.707, 9.315], [-15.22, 3.172, 9.315], [-12.817, 1.944, 9.315], [-15.22, 0.409, 9.315], [-17.623, 4.4, 9.315], [-17.623, 1.637, 9.315], [-19.225, 1.535, 7.021], [-19.225, 4.298, 7.021], [0.0, 2.763, 7.021], [0.0, 0.0, 7.021], [-2.403, 3.991, 7.021], [-4.806, 2.456, 7.021], [-2.403, 1.228, 7.021], [-4.806, 5.219, 7.021], [-7.209, 3.684, 7.021], [-9.612, 2.149, 7.021], [-7.209, 0.921, 7.021], [-9.612, 4.912, 7.021], [-12.016, 3.377, 7.021], [-14.419, 1.842, 7.021], [-12.016, 0.614, 7.021], [-14.419, 4.605, 7.021], [-16.822, 3.07, 7.021], [-16.822, 0.307, 7.021]]}}, {"contact_thickness": "5 planes", "contact_strains": [0.0302, -0.0338], "area_A2": 119.52, "weight": 0.5, "values": {"electron_barrier_eV": 0.809, "hole_barrier_eV": 1.428, "work_function_of_slab_underside_eV": 5.811, "vacuum_level_change_on_adding_sheet_eV": -0.771, "rigid_work_of_separation_J_per_m2": 1.732, "spacing_between_outer_planes_A": 2.152}, "largest_force_eV_per_A": 0.036, "structure_from_learned_potential": {"cell_A": [[0.0, 5.526, 0.0], [-21.628, 0.0, 0.0], [0.0, 0.0, 26.919]], "symbols": ["S", "S", "Pd", "Pd", "S", "S", "S", "S", "Pd", "Pd", "S", "S", "S", "S", "Pd", "Pd", "S", "S", "S", "S", "Pd", "Pd", "S", "S", "Pt", "Pt", "Pt", "Pt", "Pt", "Pt", "Pt", "Pt", "Pt", "Pt", "Pt", "Pt", "Pt", "Pt", "Pt", "Pt", "Pt", "Pt", "Pt", "Pt", "Pt", "Pt", "Pt", "Pt", "Pt", "Pt", "Pt", "Pt", "Pt", "Pt", "Pt", "Pt", "Pt", "Pt", "Pt", "Pt", "Pt", "Pt", "Pt", "Pt", "Pt", "Pt", "Pt", "Pt", "Pt", "Pt", "Pt", "Pt", "Pt", "Pt", "Pt", "Pt", "Pt", "Pt", "Pt", "Pt", "Pt", "Pt", "Pt", "Pt", "Pt", "Pt", "Pt", "Pt", "Pt", "Pt", "Pt", "Pt", "Pt", "Pt", "Pt", "Pt", "Pt", "Pt", "Pt", "Pt", "Pt", "Pt", "Pt", "Pt", "Pt", "Pt", "Pt", "Pt", "Pt", "Pt", "Pt", "Pt", "Pt", "Pt"], "positions_A": [[-25.427, 1.923, 19.743], [-23.797, 4.758, 19.645], [-23.31, 2.609, 19.013], [-20.431, 5.358, 18.817], [-22.718, 6.009, 18.268], [-21.164, 3.195, 18.435], [-19.889, 1.947, 19.552], [-18.29, 4.698, 19.531], [-17.739, 2.58, 18.815], [-14.911, 5.26, 19.028], [-17.012, 5.959, 18.467], [-15.46, 3.121, 18.033], [-14.41, 1.832, 19.919], [-12.845, 4.605, 19.747], [-12.348, 2.488, 19.049], [-9.63, 5.253, 19.017], [-11.756, 5.886, 18.472], [-10.185, 3.049, 18.317], [-9.174, 1.888, 19.831], [-7.542, 4.702, 19.789], [-7.052, 2.566, 19.102], [-4.309, 5.32, 18.951], [-6.506, 5.969, 18.446], [-4.92, 3.121, 18.422], [-0.024, -0.016, 16.184], [-21.584, 2.764, 16.225], [-2.436, 1.141, 16.313], [-2.418, 3.903, 16.162], [-4.766, 2.447, 16.243], [-7.239, 0.795, 16.287], [-4.78, 5.21, 16.142], [-7.239, 3.578, 16.175], [-9.605, 2.138, 16.261], [-12.106, 0.451, 16.236], [-9.6, 4.914, 16.163], [-12.092, 3.238, 16.186], [-14.461, 1.777, 16.281], [-16.919, 0.233, 16.212], [-14.449, 4.573, 16.229], [-16.904, 3.031, 16.159], [-19.246, 1.515, 16.17], [-19.253, 4.294, 16.172], [-20.827, 4.196, 13.886], [-20.827, 1.433, 13.886], [-1.602, 5.424, 13.886], [-1.602, 2.661, 13.886], [-4.005, 1.126, 13.886], [-6.408, 5.117, 13.886], [-4.005, 3.889, 13.886], [-6.408, 2.354, 13.886], [-8.811, 0.819, 13.886], [-11.214, 4.81, 13.886], [-8.811, 3.582, 13.886], [-11.214, 2.047, 13.886], [-13.618, 0.512, 13.886], [-16.021, 4.503, 13.886], [-13.618, 3.275, 13.886], [-16.021, 1.74, 13.886], [-18.424, 0.205, 13.886], [-18.424, 2.968, 13.886], [-20.026, 2.865, 11.595], [-20.026, 0.102, 11.595], [-0.801, 4.093, 11.595], [-0.801, 1.33, 11.595], [-3.204, 5.321, 11.595], [-5.607, 3.786, 11.595], [-3.204, 2.558, 11.595], [-5.607, 1.023, 11.595], [-8.01, 5.014, 11.595], [-10.414, 3.479, 11.595], [-8.01, 2.251, 11.595], [-10.414, 0.716, 11.595], [-12.817, 4.707, 11.595], [-15.22, 3.172, 11.595], [-12.817, 1.944, 11.595], [-15.22, 0.409, 11.595], [-17.623, 4.4, 11.595], [-17.623, 1.637, 11.595], [-19.225, 1.535, 9.315], [-19.225, 4.298, 9.315], [0.0, 2.763, 9.315], [0.0, 0.0, 9.315], [-2.403, 3.991, 9.315], [-4.806, 2.456, 9.315], [-2.403, 1.228, 9.315], [-4.806, 5.219, 9.315], [-7.209, 3.684, 9.315], [-9.612, 2.149, 9.315], [-7.209, 0.921, 9.315], [-9.612, 4.912, 9.315], [-12.016, 3.377, 9.315], [-14.419, 1.842, 9.315], [-12.016, 0.614, 9.315], [-14.419, 4.605, 9.315], [-16.822, 3.07, 9.315], [-16.822, 0.307, 9.315], [-18.424, 0.205, 7.0], [-18.424, 2.968, 7.0], [-20.827, 1.433, 7.0], [-20.827, 4.196, 7.0], [-1.602, 2.661, 7.0], [-4.005, 1.126, 7.0], [-1.602, 5.424, 7.0], [-4.005, 3.889, 7.0], [-6.408, 2.354, 7.0], [-8.811, 0.819, 7.0], [-6.408, 5.117, 7.0], [-8.811, 3.582, 7.0], [-11.214, 2.047, 7.0], [-13.618, 0.512, 7.0], [-11.214, 4.81, 7.0], [-13.618, 3.275, 7.0], [-16.021, 1.74, 7.0], [-16.021, 4.503, 7.0]]}, "structure_after_dft": {"cell_A": [[0.0, 5.526, 0.0], [-21.628, 0.0, 0.0], [0.0, 0.0, 26.919]], "symbols": ["S", "S", "Pd", "Pd", "S", "S", "S", "S", "Pd", "Pd", "S", "S", "S", "S", "Pd", "Pd", "S", "S", "S", "S", "Pd", "Pd", "S", "S", "Pt", "Pt", "Pt", "Pt", "Pt", "Pt", "Pt", "Pt", "Pt", "Pt", "Pt", "Pt", "Pt", "Pt", "Pt", "Pt", "Pt", "Pt", "Pt", "Pt", "Pt", "Pt", "Pt", "Pt", "Pt", "Pt", "Pt", "Pt", "Pt", "Pt", "Pt", "Pt", "Pt", "Pt", "Pt", "Pt", "Pt", "Pt", "Pt", "Pt", "Pt", "Pt", "Pt", "Pt", "Pt", "Pt", "Pt", "Pt", "Pt", "Pt", "Pt", "Pt", "Pt", "Pt", "Pt", "Pt", "Pt", "Pt", "Pt", "Pt", "Pt", "Pt", "Pt", "Pt", "Pt", "Pt", "Pt", "Pt", "Pt", "Pt", "Pt", "Pt", "Pt", "Pt", "Pt", "Pt", "Pt", "Pt", "Pt", "Pt", "Pt", "Pt", "Pt", "Pt", "Pt", "Pt", "Pt", "Pt", "Pt", "Pt"], "positions_A": [[-25.463, 1.885, 19.744], [-23.886, 4.712, 19.731], [-23.358, 2.588, 18.996], [-20.465, 5.377, 18.78], [-22.788, 5.983, 18.208], [-21.232, 3.212, 18.448], [-19.934, 1.972, 19.51], [-18.296, 4.738, 19.47], [-17.776, 2.61, 18.765], [-14.907, 5.285, 18.991], [-17.006, 6.002, 18.445], [-15.449, 3.165, 17.935], [-14.357, 1.786, 20.013], [-12.86, 4.586, 19.723], [-12.375, 2.482, 18.997], [-9.641, 5.242, 18.983], [-11.78, 5.874, 18.448], [-10.205, 3.037, 18.273], [-9.204, 1.867, 19.812], [-7.573, 4.673, 19.804], [-7.088, 2.547, 19.082], [-4.345, 5.299, 18.928], [-6.546, 5.948, 18.425], [-4.954, 3.096, 18.42], [0.024, 0.106, 16.142], [-21.543, 2.872, 16.211], [-2.409, 1.202, 16.24], [-2.376, 3.971, 16.127], [-4.755, 2.51, 16.234], [-7.19, 0.837, 16.251], [-4.73, 5.261, 16.101], [-7.21, 3.627, 16.132], [-9.585, 2.168, 16.228], [-12.058, 0.479, 16.211], [-9.563, 4.948, 16.113], [-12.062, 3.268, 16.156], [-14.444, 1.815, 16.208], [-16.892, 0.316, 16.185], [-14.43, 4.62, 16.186], [-16.889, 3.109, 16.12], [-19.229, 1.592, 16.144], [-19.232, 4.372, 16.133], [-20.827, 4.196, 13.859], [-20.827, 1.433, 13.859], [-1.602, 5.424, 13.859], [-1.602, 2.661, 13.859], [-4.005, 1.126, 13.859], [-6.408, 5.117, 13.859], [-4.005, 3.889, 13.859], [-6.408, 2.354, 13.859], [-8.811, 0.819, 13.859], [-11.214, 4.81, 13.859], [-8.811, 3.582, 13.859], [-11.214, 2.047, 13.859], [-13.618, 0.512, 13.859], [-16.021, 4.503, 13.859], [-13.618, 3.275, 13.859], [-16.021, 1.74, 13.859], [-18.424, 0.205, 13.859], [-18.424, 2.968, 13.859], [-20.026, 2.865, 11.6], [-20.026, 0.102, 11.6], [-0.801, 4.093, 11.6], [-0.801, 1.33, 11.6], [-3.204, 5.321, 11.6], [-5.607, 3.786, 11.6], [-3.204, 2.558, 11.6], [-5.607, 1.023, 11.6], [-8.01, 5.014, 11.6], [-10.414, 3.479, 11.6], [-8.01, 2.251, 11.6], [-10.414, 0.716, 11.6], [-12.817, 4.707, 11.6], [-15.22, 3.172, 11.6], [-12.817, 1.944, 11.6], [-15.22, 0.409, 11.6], [-17.623, 4.4, 11.6], [-17.623, 1.637, 11.6], [-19.225, 1.535, 9.345], [-19.225, 4.298, 9.345], [0.0, 2.763, 9.345], [0.0, 0.0, 9.345], [-2.403, 3.991, 9.345], [-4.806, 2.456, 9.345], [-2.403, 1.228, 9.345], [-4.806, 5.219, 9.345], [-7.209, 3.684, 9.345], [-9.612, 2.149, 9.345], [-7.209, 0.921, 9.345], [-9.612, 4.912, 9.345], [-12.016, 3.377, 9.345], [-14.419, 1.842, 9.345], [-12.016, 0.614, 9.345], [-14.419, 4.605, 9.345], [-16.822, 3.07, 9.345], [-16.822, 0.307, 9.345], [-18.424, 0.205, 7.051], [-18.424, 2.968, 7.051], [-20.827, 1.433, 7.051], [-20.827, 4.196, 7.051], [-1.602, 2.661, 7.051], [-4.005, 1.126, 7.051], [-1.602, 5.424, 7.051], [-4.005, 3.889, 7.051], [-6.408, 2.354, 7.051], [-8.811, 0.819, 7.051], [-6.408, 5.117, 7.051], [-8.811, 3.582, 7.051], [-11.214, 2.047, 7.051], [-13.618, 0.512, 7.051], [-11.214, 4.81, 7.051], [-13.618, 3.275, 7.051], [-16.021, 1.74, 7.051], [-16.021, 4.503, 7.051]]}}], "notes_on_the_results": {"notes": ["in the second cell, the atoms of the sheet's lowest plane lie from 1.76 to 2.27 Å over the contact's top plane, and the barriers are means over places that differ by up to 0.34 eV", "a bond in the sheet has changed by over 10%, so the barriers only say where the free sheet's edges would lie"]}, "run_times": ["starting structure from the learned potential PET-MAD, 2 runs (96 to 114 atoms): 63 to 86 s each on 16 vCPUs (AMD EPYC, Intel Xeon).", "r²SCAN+rVV10 relaxation in our DFT code, 2 runs (96 to 114 atoms): 2,281 to 3,049 s each on 60 vCPUs (Intel Xeon).", "r²SCAN+rVV10 single point in our DFT code, 2 runs (96 to 114 atoms): 137 to 208 s each on 60 vCPUs (AMD EPYC).", "r²SCAN+rVV10 single points on the whole and its two parts in our DFT code, 2 runs (96 to 114 atoms): 192 to 244 s each on 60 vCPUs (AMD EPYC)."]}